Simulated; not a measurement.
{"formula": "Cu2Sb", "space_group": "C2/m", "property": "plasma frequency and Fermi velocity", "method": {"name": "r²SCAN+rVV10", "program": "The DFT code and BoltzTraP2 26.3.1", "known_error": "In our tests on 28 metals, its plasma frequencies missed the measured ones by 13% in the median and were mostly too high, most of all in the magnets Fe and FeSn, at 1.7 and 2.6 times the measured."}, "notes": ["BoltzTraP2 interpolated the bands from 614 irreducible k-points. The sums over the Fermi surface are at 300 K, without spin–orbit coupling. The plasma frequency is Drude's, unscreened. All electrons are taken to have one mean free path λ, which isn't calculated. Correlations that make electrons heavier are left out."], "caution": "The crystal's structure or ground state is in some doubt; see the notes after the results.", "values": {"plasma_frequency_eV": 6.06, "rms_fermi_velocity_1e5_m_per_s": 8.75, "resistivity_times_mean_free_path_1e-16_ohm_m2": 12.4, "lowest_plasma_frequency_eV": 5.23, "highest_plasma_frequency_eV": 6.48, "resistivity_times_mean_free_path_along_best_axis_1e-16_ohm_m2": 11.1, "resistivity_times_mean_free_path_along_worst_axis_1e-16_ohm_m2": 15.8}, "structure": {"cell": {"a": 8.301, "b": 3.942, "c": 6.338, "beta": 104.1}, "sites": [["Cu", "4i", 0.1014, 0, 0.1847], ["Cu", "4i", 0.3833, 0, 0.0816], ["Sb", "4i", 0.1796, 0, 0.6771]], "relaxed_in": "r²SCAN+rVV10", "starting_structure": "a calculated one from the Alexandria database"}, "ground_state": {"method": "r²SCAN+rVV10", "program": "dft", "energy_above_hull_meV_per_atom": 89, "magnetic_order": "none"}, "notes_on_the_results": {"notes": ["The plasma frequency is 6.48 eV at 4° from the normal to the ab plane, 6.39 along b and 5.23 at 4° from a, with a root mean square of 6.06. On their own k-mesh, these sums have 0.31 states per eV and atom at the Fermi level.", "The resistivity times λ is 11.1 × 10⁻¹⁶ Ω m² along b, 11.3 at 6° from the normal to the ab plane and 15.8 at 6° from a, with a harmonic mean of 12.4.", "The remaining notes are on the crystal's structure and ground state.", "The crystal's strongest bonds, judged by their lengths, formed layers before its relaxation, and now form a three-dimensional network.", "Started from a learned potential's guess instead, DFT relaxes the crystal into another form, with space group R-3m and 18.33 Å³ per atom, which is 5 meV per atom lower.", "Another structure of this formula, a measured one (COD 9008317) in space group P4/nmm, lies 66 meV per atom below the crystal."]}, "run_times": {"this_property": ["r²SCAN+rVV10 single point with band energies, 3 runs (6 atoms, 450 k-points): from 8 s (bands at 218 k-points) to 8 s (bands at 320 k-points) on 16 vCPUs (AMD EPYC), summing to 24 s.", "BoltzTraP2, band interpolation and Boltzmann transport, 2 runs (6 atoms, 4 bands): 10 s (614 irreducible k-points) and 12 s (218 irreducible k-points) on 4 vCPUs (AMD EPYC).", "Together these used 7.9 vCPU-minutes."]}}